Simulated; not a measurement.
{"formula": "ZrTe", "space_group": "Pnma", "property": "shifts of the vibrations at Γ with pressure", "method": {"name": "harmonic modes at Γ, from force constants by perturbation theory in r²SCAN, in cells with 2% less and more volume, with the shape and atoms relaxed", "program": "The DFT code, with our own scripts for the modes and their slopes", "known_error": "In our only test on a metal, Sb, the slope was nearly twice the measured one, while in 14 insulators without moments, half of 62 measured slopes, all under 10 cm⁻¹ per GPa, were met within 0.4."}, "notes": ["A Grüneisen parameter is −d ln ν/d ln V, and a slope is that times the frequency over the bulk modulus, both at zero pressure and 0 K.", "In our tests, two codes' Grüneisen parameters differed by up to 0.15 for lines above 170 cm⁻¹, and mostly by up to 0.4 for those from 90 to 150, and none under 90 was compared. For a line near 90 cm⁻¹ that pressure softens fast, they were −5.9 and −4.4.", "In our tests on 20 non-magnetic metals in r²SCAN, 1.5 times the k-points along each axis changed the highest line's Grüneisen parameter by 3% or less in 18, and by 10 and 14% in the other two.", "The k-points can move a metal's low modes far: in our tests a denser mesh raised one by half in one metal, and made a large imaginary one real in another.", "The values leave out spin–orbit coupling.", "The remaining notes are on the crystal's structure and ground state.", "A real form can lie above another if it is made at high pressure or temperature. DFT can also misrank two forms, as r²SCAN puts rutile above anatase, and hcp Co above bcc."], "caution": "Some of these results are doubtful; see the notes after them.", "values": {"highest_mode_slope_cm-1_per_GPa": 4.2, "highest_mode_gruneisen_parameter": 1.8, "least_gruneisen_parameter_of_modes_from_50_cm-1": 0.7, "modes": [{"frequency_cm-1": 77, "symmetry": "B1g", "allowed_in": "Raman", "gruneisen_parameter": 0.7, "slope_cm-1_per_GPa": 0.6, "kinetic_energy_and_motion": "Te 59%, Zr 41%"}, {"frequency_cm-1": 99, "symmetry": "Ag", "allowed_in": "Raman", "gruneisen_parameter": 2.4, "slope_cm-1_per_GPa": 2.6, "kinetic_energy_and_motion": "Te 88%"}, {"frequency_cm-1": 100, "symmetry": "B2g", "allowed_in": "Raman", "gruneisen_parameter": 0.7, "slope_cm-1_per_GPa": 0.7, "kinetic_energy_and_motion": "Te 77%, Zr 23%"}, {"frequency_cm-1": 102, "symmetry": "B1u", "allowed_in": "infrared", "gruneisen_parameter": 2.5, "slope_cm-1_per_GPa": 2.8, "kinetic_energy_and_motion": "Te 71%, Zr 29%"}, {"frequency_cm-1": 119, "symmetry": "Ag", "allowed_in": "Raman", "gruneisen_parameter": 1.3, "slope_cm-1_per_GPa": 1.7, "kinetic_energy_and_motion": "Te 80%, Zr 20%"}, {"frequency_cm-1": 121, "symmetry": "Au", "allowed_in": "neither Raman nor infrared", "gruneisen_parameter": 1.5, "slope_cm-1_per_GPa": 1.9, "kinetic_energy_and_motion": "Te 94%"}, {"frequency_cm-1": 121, "symmetry": "B3g", "allowed_in": "Raman", "gruneisen_parameter": 1.4, "slope_cm-1_per_GPa": 1.9, "kinetic_energy_and_motion": "Te 100%"}, {"frequency_cm-1": 126, "symmetry": "B3u", "allowed_in": "infrared", "gruneisen_parameter": 1.2, "slope_cm-1_per_GPa": 1.7, "kinetic_energy_and_motion": "Te 66%, Zr 34%"}, {"frequency_cm-1": 138, "symmetry": "B3g", "allowed_in": "Raman", "gruneisen_parameter": 1.9, "slope_cm-1_per_GPa": 2.8, "kinetic_energy_and_motion": "Zr 100%"}, {"frequency_cm-1": 146, "symmetry": "B2g", "allowed_in": "Raman", "gruneisen_parameter": 2.0, "slope_cm-1_per_GPa": 3.2, "kinetic_energy_and_motion": "Te 88%"}, {"frequency_cm-1": 146, "symmetry": "Au", "allowed_in": "neither Raman nor infrared", "gruneisen_parameter": 1.5, "slope_cm-1_per_GPa": 2.4, "kinetic_energy_and_motion": "Zr 94%"}, {"frequency_cm-1": 148, "symmetry": "B3u", "allowed_in": "infrared", "gruneisen_parameter": 2.4, "slope_cm-1_per_GPa": 3.9, "kinetic_energy_and_motion": "Zr 72%, Te 28%; stretches Zr–Te"}, {"frequency_cm-1": 165, "symmetry": "B2u", "allowed_in": "infrared", "gruneisen_parameter": 1.4, "slope_cm-1_per_GPa": 2.6, "kinetic_energy_and_motion": "Zr 58%, Te 42%; stretches Zr–Te"}, {"frequency_cm-1": 171, "symmetry": "B1u", "allowed_in": "infrared", "gruneisen_parameter": 1.99, "slope_cm-1_per_GPa": 3.8, "kinetic_energy_and_motion": "Zr 74%, Te 26%; stretches Zr–Te"}, {"frequency_cm-1": 171, "symmetry": "B1g", "allowed_in": "Raman", "gruneisen_parameter": 1.77, "slope_cm-1_per_GPa": 3.4, "kinetic_energy_and_motion": "Zr 59%, Te 41%; stretches Zr–Te"}, {"frequency_cm-1": 185, "symmetry": "Ag", "allowed_in": "Raman", "gruneisen_parameter": 1.32, "slope_cm-1_per_GPa": 2.7, "kinetic_energy_and_motion": "Zr 91%"}, {"frequency_cm-1": 190, "symmetry": "B2g", "allowed_in": "Raman", "gruneisen_parameter": 1.52, "slope_cm-1_per_GPa": 3.2, "kinetic_energy_and_motion": "Zr 87%"}, {"frequency_cm-1": 195, "symmetry": "B1u", "allowed_in": "infrared", "gruneisen_parameter": 1.34, "slope_cm-1_per_GPa": 2.9, "kinetic_energy_and_motion": "Zr 56%, Te 44%; stretches Zr–Te"}, {"frequency_cm-1": 199, "symmetry": "B3u", "allowed_in": "infrared", "gruneisen_parameter": 1.7, "slope_cm-1_per_GPa": 3.8, "kinetic_energy_and_motion": "Zr 53%, Te 47%; stretches Zr–Te"}, {"frequency_cm-1": 200, "symmetry": "B2g", "allowed_in": "Raman", "gruneisen_parameter": 1.8, "slope_cm-1_per_GPa": 4.0, "kinetic_energy_and_motion": "Zr 78%, Te 22%; stretches Zr–Te"}, {"frequency_cm-1": 208, "symmetry": "Ag", "allowed_in": "Raman", "gruneisen_parameter": 1.8, "slope_cm-1_per_GPa": 4.2, "kinetic_energy_and_motion": "Zr 76%, Te 24%; stretches Zr–Te"}], "bulk_modulus_GPa": 90, "percent_change_of_axes_for_1_percent_of_volume": {"a": 0.25, "b": 0.43, "c": 0.32}}, "structure": {"cell": {"a": 7.438, "b": 3.812, "c": 6.993}, "sites": [["Zr", "4c", 0.0076, 0.25, 0.1876], ["Te", "4c", 0.2087, 0.25, 0.5752]], "relaxed_in": "r²SCAN", "starting_structure": "a measured one from the Crystallography Open Database"}, "ground_state": {"method": "r²SCAN", "program": "dft", "energy_above_hull_meV_per_atom": 25, "magnetic_order": "none"}, "notes_on_the_results": {"notes": ["If it's really a metal, free electrons largely hide the infrared lines.", "A separate calculation of its harmonic spectrum, by frozen waves, found no imaginary mode at its own wavevectors.", "The remaining notes are on the crystal's structure and ground state.", "The crystal lies 25 meV per atom above another structure of this formula, a measured one (COD 1541211) in space group P-6m2."]}, "run_times": {"this_property": ["r²SCAN relaxation in a fixed cell, 8 runs (8 atoms, 450 k-points): from 12 s (3 steps) to 19 s (4 steps) on 16 vCPUs (AMD EPYC), summing to 1.9 min.", "r²SCAN DFPT Γ-point phonons with their ground state, 3 runs (8 atoms, 450 k-points): 7.1 to 8.8 min each on 16 vCPUs (AMD EPYC), summing to 24 min.", "Together these used 6.9 vCPU-hours."]}}